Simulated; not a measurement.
{"series": "The residual resistivity of Mo3Al (A15) with O between the sites", "what_changes": "their number", "about": "These values are gathered from the members' own records, and the series may have further members that aren't given here. A pair of members is compared in the methods that have both. The methods disagree on it if two put it in opposite orders, each by more than any stated margin, and it's otherwise too close to tell if one is within that margin. Signs are counted likewise. A percentage is null where the mean size is within the margin. Agreement between methods doesn't show that they're right.", "quantities": [{"quantity": "the residual resistivity, in µΩ·cm", "methods_and_checks": ["The Kubo–Greenwood formula on plane-wave DFT in VASP, with our own extrapolation from an added scattering rate η to none, in three random supercells of about 200 sites, with their atoms at rest after relaxations by a learned potential and then PBEsol. That potential alone chose the place between the sites. The cells' scatter leaves a value unsure by several per cent or more, in all the methods alike, so close members' order is unsure. We didn't calculate whether a crystal would hold so much disorder. We compared about 680 of our results with about 3 defects for each 100 sites, in PBEsol, with the dilute limit by another method and program, which they needn't match exactly. In hosts with ample carriers, about 530 defects with no spin gave a median of 0.99 times that limit, with four fifths between 0.78 and 1.22 times, and all between 0.3 and 2.5. Another 70 weak scatterers, whose limit is under 5 µΩ·cm, gave 0.8 to 2.3 times, and 34 that were run with spin 0.2 to 1.9. In semimetals and other hosts with few carriers, 46 gave 0.1 to 3.3 times. That leaves out the cases that we call unresolved and ten whose guests lay in another place, and no larger amount was compared. The functionals share these errors, so their spread is no bound on them. This method narrowly passed its lab check on crystals. r²SCAN (or PBEsol, for three with moments) was off by a factor of 1.32 on average, where our limit for passing is 1.35, against the measured residual resistivities of 21 crystals with 2 to 26% of vacancies or solutes. It gave 0.6 to 1.3 times the measured value, but 3.5 times for one nitride whose perfect crystal is unstable. It put in the right order all ten pairs that differ only in amount, and whose measured values differ by over 20%. None had interstitials or exchanged atoms, and none was of NiAl, TiN, Ru, Mo, Rh or Ir."], "members": [{"member": "3.1 for each 100 of all its sites", "r²SCAN": 66.9, "PBEsol": 68.6, "LDA": 68.8}, {"member": "6.2 for each 100 of all its sites", "r²SCAN": 103.0, "PBEsol": 103.0, "LDA": 103.0}, {"member": "12.0 for each 100 of all its sites", "r²SCAN": 137.0, "PBEsol": 135.0, "LDA": 135.0}], "agreement": {"margin": 2.0, "all methods": {"on_each_member's_sign": {"agree": 3, "disagree": 0}, "on_each_pair's_order": {"agree": 3, "disagree": 0}}, "PBEsol against r²SCAN": {"on_each_member's_sign": {"agree": 3, "disagree": 0}, "on_each_pair's_order": {"agree": 3, "disagree": 0}, "mean_difference": -0.1, "mean_absolute_difference_as_percent_of_the_mean_size": 1.2, "mean_absolute_difference_in_changes_between_members_as_percent_of_their_mean_size": 5.3}, "LDA against r²SCAN": {"on_each_member's_sign": {"agree": 3, "disagree": 0}, "on_each_pair's_order": {"agree": 3, "disagree": 0}, "mean_difference": -0.0333, "mean_absolute_difference_as_percent_of_the_mean_size": 1.3, "mean_absolute_difference_in_changes_between_members_as_percent_of_their_mean_size": 5.6}}}]}